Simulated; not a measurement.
{"series": "H replaced by X (7.2 per nm², or 3/2 for each (1×1) cell of the unreconstructed face), on Si(110), with one H on each top Si atom", "what_changes": "the halogen X", "about": "These values are gathered from the members' own records, and the series may have further members that aren't given here. A pair of members is compared in the methods that have both. The methods disagree on it if two put it in opposite orders, each by more than any stated margin, and it's otherwise too close to tell if one is within that margin. Signs are counted likewise. A percentage is null where the mean size is within the margin. Agreement between methods doesn't show that they're right.", "quantities": [{"quantity": "the mean energy of H(surface) + HX(g) → X(surface) + H₂(g), in eV", "methods_and_checks": ["r²SCAN+rVV10, on the lowest structures that a search on learned potentials and DFT's relaxations found. A mean or a change counts from the starting surface. RPBE, rev-vdW-DF2 and HSE06 are single points on the r²SCAN+rVV10 structures and lattice, and of those only rev-vdW-DF2 has dispersion. The cell keeps the untreated lattice, so a modified layer can be strained. Energies have no zero-point, thermal or spin–orbit terms, and none is a barrier. Against measurements, r²SCAN+rVV10 overbound atoms on metals by a mean 12% of their bonds (28% for halogens), where RPBE erred by 5%, and its shifts of levels were off by 38%. Both missed our marks. No binding energy was checked on a semiconductor."], "members": [{"member": "F", "note": "The added atoms lie on the surface, and break none of its back bonds.", "r²SCAN+rVV10": -0.98, "RPBE": -0.78, "rev-vdW-DF2": -0.94, "HSE06": -0.77}, {"member": "Cl", "note": "The added atoms lie on the surface, and break none of its back bonds.", "r²SCAN+rVV10": -0.72, "RPBE": -0.39, "rev-vdW-DF2": -0.71, "HSE06": -0.47}, {"member": "Br", "note": "Back bonds broken in the cell, besides those of the atoms that were exchanged: 3. Added atoms that lie beneath a neighbour: 0. Atoms other than H, N, O, S and halogens that lie over 1.2 Å from the starting places that they best match: 3 Si (up to 3.6 Å). New bonds among the surface's own atoms: 3 Si–Si. A structure with no broken back bond, and no added atom beneath a neighbour, is within 0.01 eV for each added atom, which is too near to rank.", "r²SCAN+rVV10": -0.72, "RPBE": -0.42, "rev-vdW-DF2": -0.71, "HSE06": -0.48}, {"member": "I", "note": "Back bonds broken in the cell, besides those of the atoms that were exchanged: 3. Added atoms that lie beneath a neighbour: 0. Atoms other than H, N, O, S and halogens that lie over 1.2 Å from the starting places that they best match: 3 Si (up to 3.6 Å). New bonds among the surface's own atoms: 3 Si–Si.", "r²SCAN+rVV10": -0.65, "RPBE": -0.24, "rev-vdW-DF2": -0.65, "HSE06": -0.37}], "agreement": {"margin": 0.03, "all methods": {"on_each_member's_sign": {"agree": 4, "disagree": 0}, "on_each_pair's_order": {"agree": 5, "disagree": 0, "too_close_to_tell": 1}}, "RPBE against r²SCAN+rVV10": {"on_each_member's_sign": {"agree": 4, "disagree": 0}, "on_each_pair's_order": {"agree": 5, "disagree": 0, "too_close_to_tell": 1}, "mean_difference": 0.31, "mean_absolute_difference_as_percent_of_the_mean_size": 40.4, "mean_absolute_difference_in_changes_between_members_as_percent_of_their_mean_size": 66.7}, "rev-vdW-DF2 against r²SCAN+rVV10": {"on_each_member's_sign": {"agree": 4, "disagree": 0}, "on_each_pair's_order": {"agree": 5, "disagree": 0, "too_close_to_tell": 1}, "mean_difference": 0.015, "mean_absolute_difference_as_percent_of_the_mean_size": 2.0, "mean_absolute_difference_in_changes_between_members_as_percent_of_their_mean_size": 12.1}, "HSE06 against r²SCAN+rVV10": {"on_each_member's_sign": {"agree": 4, "disagree": 0}, "on_each_pair's_order": {"agree": 5, "disagree": 0, "too_close_to_tell": 1}, "mean_difference": 0.245, "mean_absolute_difference_as_percent_of_the_mean_size": 31.9, "mean_absolute_difference_in_changes_between_members_as_percent_of_their_mean_size": 22.2}}}, {"quantity": "the rise of the vacuum level over the slab's inside, in eV", "methods_and_checks": [{"for": ["F", "Cl"], "about": "r²SCAN+rVV10, on the lowest structures that a search on learned potentials and DFT's relaxations found. A mean or a change counts from the starting surface. RPBE, rev-vdW-DF2 and HSE06 are single points on the r²SCAN+rVV10 structures and lattice, and of those only rev-vdW-DF2 has dispersion. The cell keeps the untreated lattice, so a modified layer can be strained. Energies have no zero-point, thermal or spin–orbit terms, and none is a barrier. Against measurements, r²SCAN+rVV10 overbound atoms on metals by a mean 12% of their bonds (28% for halogens), where RPBE erred by 5%, and its shifts of levels were off by 38%. Both missed our marks. No binding energy was checked on a semiconductor."}, {"for": ["Br", "I"], "about": "r²SCAN+rVV10, on the lowest structures that a search on learned potentials and DFT's relaxations found. A mean or a change counts from the starting surface. RPBE, rev-vdW-DF2 and HSE06 are single points on the r²SCAN+rVV10 structures and lattice, and of those only rev-vdW-DF2 has dispersion. The cell keeps the untreated lattice, so a modified layer can be strained. Energies have no zero-point, thermal or spin–orbit terms, and none is a barrier. Against measurements, r²SCAN+rVV10 overbound atoms on metals by a mean 12% of their bonds (28% for halogens), where RPBE erred by 5%, and its shifts of levels were off by 38%. Both missed our marks. No binding energy was checked on a semiconductor. A rebuilt layer's shift of levels depends on the structure that its search ended in, which all the methods share. In 76 such layers a second search moved it by a mean 22% (0.24 eV) in r²SCAN+rVV10, and by up to 2 eV, with a change of sign. It moved 78 plain overlayers' shifts by a mean 4%, and seven of those by 0.05 to 0.5 eV."}], "members": [{"member": "F", "r²SCAN+rVV10": 1.28, "RPBE": 1.2, "rev-vdW-DF2": 1.25, "HSE06": 1.37}, {"member": "Cl", "r²SCAN+rVV10": 1.07, "RPBE": 1.0, "rev-vdW-DF2": 1.03, "HSE06": 1.15}, {"member": "Br", "r²SCAN+rVV10": 0.82, "RPBE": 0.74, "rev-vdW-DF2": 0.76, "HSE06": 0.89}, {"member": "I", "r²SCAN+rVV10": 0.53, "RPBE": 0.44, "rev-vdW-DF2": 0.47, "HSE06": 0.58}], "agreement": {"margin": 0.03, "all methods": {"on_each_member's_sign": {"agree": 4, "disagree": 0}, "on_each_pair's_order": {"agree": 6, "disagree": 0}}, "RPBE against r²SCAN+rVV10": {"on_each_member's_sign": {"agree": 4, "disagree": 0}, "on_each_pair's_order": {"agree": 6, "disagree": 0}, "mean_difference": -0.08, "mean_absolute_difference_as_percent_of_the_mean_size": 8.6, "mean_absolute_difference_in_changes_between_members_as_percent_of_their_mean_size": 2.4}, "rev-vdW-DF2 against r²SCAN+rVV10": {"on_each_member's_sign": {"agree": 4, "disagree": 0}, "on_each_pair's_order": {"agree": 6, "disagree": 0}, "mean_difference": -0.0475, "mean_absolute_difference_as_percent_of_the_mean_size": 5.1, "mean_absolute_difference_in_changes_between_members_as_percent_of_their_mean_size": 4.4}, "HSE06 against r²SCAN+rVV10": {"on_each_member's_sign": {"agree": 4, "disagree": 0}, "on_each_pair's_order": {"agree": 6, "disagree": 0}, "mean_difference": 0.0725, "mean_absolute_difference_as_percent_of_the_mean_size": 7.8, "mean_absolute_difference_in_changes_between_members_as_percent_of_their_mean_size": 5.2}}}, {"quantity": "the energy to take off SiX(g), in eV", "methods_and_checks": ["r²SCAN+rVV10. Each value is one local removal from the lowest structure that a search found, with ligands from within 5 Å. What stays behind was only relaxed, so a value is an upper bound, and can jump by several eV between members with the atom that was within reach and how well its hole heals. All the methods share those structures, so their agreement doesn't make such a jump a trend in etching. None has been checked against a measurement. RPBE, rev-vdW-DF2 and HSE06 are single points on the r²SCAN+rVV10 structures and lattice, and of those only rev-vdW-DF2 has dispersion. The cell keeps the untreated lattice, so a modified layer can be strained. Energies have no zero-point, thermal or spin–orbit terms, and none is a barrier."], "members": [{"member": "F", "note": "Bonds cut: 3 Si–Si. It had 1 of its 1 ligand already.", "r²SCAN+rVV10": 5.43, "RPBE": 4.43, "rev-vdW-DF2": 4.99, "HSE06": 5.14}, {"member": "Cl", "note": "Bonds cut: 3 Si–Si. It had 1 of its 1 ligand already. Its own record lists a doubt.", "r²SCAN+rVV10": 5.23, "RPBE": 3.77, "rev-vdW-DF2": 4.7, "HSE06": 4.91}, {"member": "Br", "note": "Bonds cut: 3 Si–Si. It had 1 of its 1 ligand already.", "r²SCAN+rVV10": 5.61, "RPBE": 4.34, "rev-vdW-DF2": 5.22, "HSE06": 5.2}, {"member": "I", "note": "Bonds cut: 3 Si–Si. It had 1 of its 1 ligand already.", "r²SCAN+rVV10": 5.23, "RPBE": 3.74, "rev-vdW-DF2": 4.87, "HSE06": 4.79}], "agreement": {"margin": 0.03, "all methods": {"on_each_member's_sign": {"agree": 4, "disagree": 0}, "on_each_pair's_order": {"agree": 4, "disagree": 2}}, "RPBE against r²SCAN+rVV10": {"on_each_member's_sign": {"agree": 4, "disagree": 0}, "on_each_pair's_order": {"agree": 4, "disagree": 1, "too_close_to_tell": 1}, "mean_difference": -1.31, "mean_absolute_difference_as_percent_of_the_mean_size": 24.3, "mean_absolute_difference_in_changes_between_members_as_percent_of_their_mean_size": 123.9}, "rev-vdW-DF2 against r²SCAN+rVV10": {"on_each_member's_sign": {"agree": 4, "disagree": 0}, "on_each_pair's_order": {"agree": 5, "disagree": 0, "too_close_to_tell": 1}, "mean_difference": -0.43, "mean_absolute_difference_as_percent_of_the_mean_size": 8.0, "mean_absolute_difference_in_changes_between_members_as_percent_of_their_mean_size": 41.8}, "HSE06 against r²SCAN+rVV10": {"on_each_member's_sign": {"agree": 4, "disagree": 0}, "on_each_pair's_order": {"agree": 5, "disagree": 0, "too_close_to_tell": 1}, "mean_difference": -0.365, "mean_absolute_difference_as_percent_of_the_mean_size": 6.8, "mean_absolute_difference_in_changes_between_members_as_percent_of_their_mean_size": 40.3}}}, {"quantity": "the energy to take off SiX₂(g), in eV", "methods_and_checks": ["r²SCAN+rVV10. Each value is one local removal from the lowest structure that a search found, with ligands from within 5 Å. What stays behind was only relaxed, so a value is an upper bound, and can jump by several eV between members with the atom that was within reach and how well its hole heals. All the methods share those structures, so their agreement doesn't make such a jump a trend in etching. None has been checked against a measurement. RPBE, rev-vdW-DF2 and HSE06 are single points on the r²SCAN+rVV10 structures and lattice, and of those only rev-vdW-DF2 has dispersion. The cell keeps the untreated lattice, so a modified layer can be strained. Energies have no zero-point, thermal or spin–orbit terms, and none is a barrier."], "members": [{"member": "F", "note": "Bonds cut: 3 Si–Si and 1 Si–F. It had 1 of its 2 ligands, and took 1 from other atoms.", "r²SCAN+rVV10": 3.76, "RPBE": 2.43, "rev-vdW-DF2": 3.08, "HSE06": 3.38}, {"member": "Cl", "note": "Bonds cut: 3 Si–Si and 1 Si–Cl. It had 1 of its 2 ligands, and took 1 from other atoms.", "r²SCAN+rVV10": 4.13, "RPBE": 2.21, "rev-vdW-DF2": 3.47, "HSE06": 3.52}, {"member": "Br", "note": "Bonds cut: 3 Si–Si and 1 Si–Br. It had 1 of its 2 ligands, and took 1 from other atoms.", "r²SCAN+rVV10": 4.62, "RPBE": 2.7, "rev-vdW-DF2": 3.97, "HSE06": 3.98}, {"member": "I", "note": "Bonds cut: 3 Si–Si and 1 Si–I. It had 1 of its 2 ligands, and took 1 from other atoms.", "r²SCAN+rVV10": 4.23, "RPBE": 1.93, "rev-vdW-DF2": 3.61, "HSE06": 3.49}], "agreement": {"margin": 0.03, "all methods": {"on_each_member's_sign": {"agree": 4, "disagree": 0}, "on_each_pair's_order": {"agree": 3, "disagree": 3}}, "RPBE against r²SCAN+rVV10": {"on_each_member's_sign": {"agree": 4, "disagree": 0}, "on_each_pair's_order": {"agree": 3, "disagree": 3}, "mean_difference": -1.87, "mean_absolute_difference_as_percent_of_the_mean_size": 44.6, "mean_absolute_difference_in_changes_between_members_as_percent_of_their_mean_size": 108.6}, "rev-vdW-DF2 against r²SCAN+rVV10": {"on_each_member's_sign": {"agree": 4, "disagree": 0}, "on_each_pair's_order": {"agree": 6, "disagree": 0}, "mean_difference": -0.652, "mean_absolute_difference_as_percent_of_the_mean_size": 15.6, "mean_absolute_difference_in_changes_between_members_as_percent_of_their_mean_size": 7.1}, "HSE06 against r²SCAN+rVV10": {"on_each_member's_sign": {"agree": 4, "disagree": 0}, "on_each_pair's_order": {"agree": 5, "disagree": 0, "too_close_to_tell": 1}, "mean_difference": -0.593, "mean_absolute_difference_as_percent_of_the_mean_size": 14.2, "mean_absolute_difference_in_changes_between_members_as_percent_of_their_mean_size": 41.4}}}, {"quantity": "the energy to take off SiX₄(g), in eV", "methods_and_checks": ["r²SCAN+rVV10. Each value is one local removal from the lowest structure that a search found, with ligands from within 5 Å. What stays behind was only relaxed, so a value is an upper bound, and can jump by several eV between members with the atom that was within reach and how well its hole heals. All the methods share those structures, so their agreement doesn't make such a jump a trend in etching. None has been checked against a measurement. RPBE, rev-vdW-DF2 and HSE06 are single points on the r²SCAN+rVV10 structures and lattice, and of those only rev-vdW-DF2 has dispersion. The cell keeps the untreated lattice, so a modified layer can be strained. Energies have no zero-point, thermal or spin–orbit terms, and none is a barrier."], "members": [{"member": "F", "note": "Bonds cut: 3 Si–Si, 1 Si–H and 4 Si–F. It had none of its 4 ligands, and took 4 from other atoms. Its own record lists a doubt.", "r²SCAN+rVV10": 3.16, "RPBE": 2.05, "rev-vdW-DF2": 2.84, "HSE06": 2.97}, {"member": "Cl", "note": "Bonds cut: 3 Si–Si and 3 Si–Cl. It had 1 of its 4 ligands, and took 3 from other atoms. Its own record lists a doubt.", "r²SCAN+rVV10": 4.19, "RPBE": 2.01, "rev-vdW-DF2": 3.79, "HSE06": 3.58}, {"member": "Br", "note": "Bonds cut: 3 Si–Si and 3 Si–Br. It had 1 of its 4 ligands, and took 3 from other atoms.", "r²SCAN+rVV10": 5.27, "RPBE": 3.07, "rev-vdW-DF2": 4.7, "HSE06": 4.47}, {"member": "I", "note": "Bonds cut: 3 Si–Si and 3 Si–I. It had 1 of its 4 ligands, and took 3 from other atoms.", "r²SCAN+rVV10": 5.11, "RPBE": 2.27, "rev-vdW-DF2": 4.5, "HSE06": 4.08}], "agreement": {"margin": 0.03, "all methods": {"on_each_member's_sign": {"agree": 4, "disagree": 0}, "on_each_pair's_order": {"agree": 5, "disagree": 1}}, "RPBE against r²SCAN+rVV10": {"on_each_member's_sign": {"agree": 4, "disagree": 0}, "on_each_pair's_order": {"agree": 5, "disagree": 1}, "mean_difference": -2.08, "mean_absolute_difference_as_percent_of_the_mean_size": 47.0, "mean_absolute_difference_in_changes_between_members_as_percent_of_their_mean_size": 71.9}, "rev-vdW-DF2 against r²SCAN+rVV10": {"on_each_member's_sign": {"agree": 4, "disagree": 0}, "on_each_pair's_order": {"agree": 6, "disagree": 0}, "mean_difference": -0.475, "mean_absolute_difference_as_percent_of_the_mean_size": 10.7, "mean_absolute_difference_in_changes_between_members_as_percent_of_their_mean_size": 14.3}, "HSE06 against r²SCAN+rVV10": {"on_each_member's_sign": {"agree": 4, "disagree": 0}, "on_each_pair's_order": {"agree": 6, "disagree": 0}, "mean_difference": -0.658, "mean_absolute_difference_as_percent_of_the_mean_size": 14.8, "mean_absolute_difference_in_changes_between_members_as_percent_of_their_mean_size": 37.4}}}]}